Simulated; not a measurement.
{"formula": "NaBiO3", "space_group": "R-3", "property": "an insulator's quasiparticle gap, as photoemission measures it", "method": {"name": "G₀W₀, starting from the crystal as relaxed in r²SCAN", "program": "dft", "settings": {"start": "HSE06"}, "as_run": ["G₀W₀ from HSE06, by the DFT code, on the structure that r²SCAN relaxed in the DFT code, with the screening's full dependence on frequency and without spin–orbit coupling or phonons."], "by_quantity": ["band gap, least direct gap: G₀W₀ from HSE06"], "in_general": "One step of many-body perturbation theory corrects a starting functional's band edges for screened exchange and correlation. Excitons, phonons and spin–orbit coupling, which usually lower absorption edges, are left out. Started from r²SCAN it averaged 0.1 eV above 24 simple solids' measured gaps, and started from HSE06 0.3, scattering by 0.2. From r²SCAN, shallow filled d levels left gaps too narrow, by 1.4 eV in CuCl and 0.5 in ZnO, probably partly because our basis is incomplete. The DFT code calculates the quasiparticle levels. Our own scripts extrapolate them in plane waves and k-points, interpolate the corrections onto the crystal's denser bands, and for heavy atoms may estimate spin–orbit coupling from its effect in r²SCAN."}, "notes": ["G₀W₀ from HSE06, by the DFT code, on the structure that r²SCAN relaxed in the DFT code, with the screening's full dependence on frequency and without spin–orbit coupling or phonons."], "caution": "Some of these results are doubtful; see the notes after them.", "values": {"band_gap_by_G₀W₀_from_HSE06_in_eV": 3.49, "least_direct_gap_by_G₀W₀_from_HSE06_in_eV": 3.61, "excess_of_the_least_direct_gap_over_the_band_gap_by_G₀W₀_from_HSE06_in_eV": 0.11}, "structure": {"cell": {"a": 5.586, "c": 15.893}, "sites": [["Na", "6c", 0, 0, 0.1388], ["Bi", "6c", 0, 0, 0.3433], ["O", "18f", 0.0169, 0.3869, 0.9254]], "relaxed_in": "r²SCAN", "starting_structure": "a measured one from the Crystallography Open Database"}, "notes_on_the_results": {"notes": ["Band gap by G₀W₀: 3.49 eV, indirect, from a point near k = (0.5, −0.31, 0.22) to Γ. The least direct gap is 3.61 eV, at Γ. Here k is in the reciprocal axes of the conventional cell.", "In HSE06, G₀W₀'s two edge states lie 2.63 eV apart. With bare exact exchange in place of HSE06's exchange and correlation they would lie 9.4 eV apart, so screening takes back 5.9 eV. The quasiparticles' weights Z are 0.75 at the top and 0.81 at the bottom.", "Convergence: 50 k-points, with the screening and the empty bands cut off at 100 eV, give an unconverged 3.33 eV. Extrapolating the mesh, from 16 and 50 points, changes that by −0.01 eV. Extrapolating the basis, by runs with harder PAW files and cutoffs of up to 260 eV on a coarser mesh, from r²SCAN, and by a remainder that is fitted to higher cutoffs in small cells, changes it by +0.18 eV. An edge lies between the mesh's points, where the correction is interpolated. The numerical error is about ±0.07 eV, mostly from the basis.", "Spin–orbit coupling widens r²SCAN's gap by 0.03 eV."], "on_the_method": {"caveats": ["An edge lies between the mesh's points, where the correction is interpolated. The numerical error is about ±0.07 eV, mostly from the basis."], "uncertainty_of_the_calculation": {"band gap": "0.07 eV"}}}, "run_times": {"this_calculation": ["G₀W₀@HSE06 quasiparticle energies with their ground state (10 atoms, 16 k-points, 367 bands, 100 eV screening cutoff): 22 s on 4 vCPUs (Intel Xeon).", "G₀W₀@HSE06 quasiparticle energies with their ground state (10 atoms, 50 k-points, 367 bands, 100 eV screening cutoff): 16 s on 16 vCPUs (AMD EPYC).", "G₀W₀@r²SCAN quasiparticle energies with their ground state, 4 runs (10 atoms, 4 k-points): from 6 s (367 bands, 100 eV screening cutoff) to 22 s (1,413 bands, 260 eV screening cutoff) on 4 vCPUs (Intel Xeon), summing to 49 s.", "r²SCAN single point with band energies, 2 runs (10 atoms, 4×4×4 k-mesh): 4 s (bands at 8 k-points) and 5 s (bands at 2 k-points) on 4 vCPUs (Intel Xeon).", "r²SCAN+SOC single point with band energies (10 atoms, 4×4×4 k-mesh, with a search for the band edges over many further k-points): 14 s on 16 vCPUs (AMD EPYC).", "Together these used 13 vCPU-minutes."]}}